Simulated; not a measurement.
{"formula": "SrY2O4", "space_group": "Fd-3m", "property": "infrared spectrum", "method": {"name": "r²SCAN, from the harmonic vibrations at Γ and the Born charges", "program": "dft", "known_error": "In our tests of r²SCAN on 200 measured infrared and Raman lines of 41 crystals, half of the frequencies were within 1.6% and nine in ten within 7%, soft ones worst, but no intensity was compared with a measurement."}, "notes": ["By symmetry, the optical modes are A1g + Eg + 3T2g, seen in Raman spectra alone; 4T1u, seen in infrared spectra alone; and 2A2u + 2Eu + T1g + 2T2u, seen in neither.", "Only a few kinds of bond are examined in naming a mode's motion, so it may also stretch others.", "The lines are at their harmonic, transverse frequencies. Stability away from Γ wasn't calculated. Intensities are areas, averaged over directions and for a mole of the formula as it's written. A relative one has the largest as 100, and is null where symmetry forbids the line. Only the main shares of the kinetic energy are given.", "The remaining notes are on the crystal's structure and ground state.", "The gap in r²SCAN is typically 20 to 30% too narrow, by our tests."], "caution": "Some of these results are doubtful; see the notes after them.", "values": {"infrared_active_lines": 4, "strongest_line_cm-1": 247, "its_intensity_km_per_mol": 2079, "total_intensity_km_per_mol": 5290, "highest_polar_longitudinal_frequency_cm-1": 569, "lines": [{"frequency_cm-1": 105, "symmetry": "T2u", "relative_intensity": null, "raman_active": false, "kinetic_energy": "Y 91%"}, {"frequency_cm-1": 136, "symmetry": "T1u", "relative_intensity": 2, "raman_active": false, "kinetic_energy": "Sr 57%, Y 35%"}, {"frequency_cm-1": 143, "symmetry": "T2g", "relative_intensity": null, "raman_active": true, "kinetic_energy": "Sr 95%"}, {"frequency_cm-1": 187, "symmetry": "Eu", "relative_intensity": null, "raman_active": false, "kinetic_energy": "Y 100%"}, {"frequency_cm-1": 247, "symmetry": "T1u", "relative_intensity": 100, "raman_active": false, "kinetic_energy": "Y 63%, O 27%"}, {"frequency_cm-1": 286, "symmetry": "T2u", "relative_intensity": null, "raman_active": false, "kinetic_energy": "O 91%", "motion": "stretches Y–O"}, {"frequency_cm-1": 290, "symmetry": "T1u", "relative_intensity": 91, "raman_active": false, "kinetic_energy": "O 57%, Y 38%"}, {"frequency_cm-1": 321, "symmetry": "T1g", "relative_intensity": null, "raman_active": false, "kinetic_energy": "O 100%", "motion": "stretches Y–O"}, {"frequency_cm-1": 333, "symmetry": "A2u", "relative_intensity": null, "raman_active": false, "kinetic_energy": "Y 100%"}, {"frequency_cm-1": 348, "symmetry": "Eg", "relative_intensity": null, "raman_active": true, "kinetic_energy": "O 100%", "motion": "stretches Y–O"}, {"frequency_cm-1": 389, "symmetry": "Eu", "relative_intensity": null, "raman_active": false, "kinetic_energy": "O 100%", "motion": "stretches Y–O"}, {"frequency_cm-1": 400, "symmetry": "T2g", "relative_intensity": null, "raman_active": true, "kinetic_energy": "O 95%", "motion": "stretches Sr–O and Y–O"}, {"frequency_cm-1": 411, "symmetry": "T1u", "relative_intensity": 62, "raman_active": false, "kinetic_energy": "O 88%", "motion": "stretches Sr–O and Y–O"}, {"frequency_cm-1": 502, "symmetry": "A2u", "relative_intensity": null, "raman_active": false, "kinetic_energy": "O 100%", "motion": "stretches Sr–O and Y–O"}, {"frequency_cm-1": 507, "symmetry": "T2g", "relative_intensity": null, "raman_active": true, "kinetic_energy": "O 100%", "motion": "stretches Y–O"}, {"frequency_cm-1": 563, "symmetry": "A1g", "relative_intensity": null, "raman_active": true, "kinetic_energy": "O 100%", "motion": "stretches Sr–O and Y–O"}]}, "structure": {"origin_choice": 2, "cell": {"a": 9.78}, "sites": [["Sr", "8a", 0.125, 0.125, 0.125], ["Y", "16d", 0.5, 0.5, 0.5], ["O", "32e", 0.2669, 0.2669, 0.2669]], "relaxed_in": "r²SCAN", "starting_structure": "a calculated one from the Open Quantum Materials Database"}, "ground_state": {"method": "r²SCAN", "program": "dft", "energy_above_hull_meV_per_atom": 26, "magnetic_order": "none"}, "notes_on_the_results": {"notes": ["The second strongest line, at 290 cm⁻¹, is 91% as strong as the strongest, so a small error could make them change places.", "The Born charges, as means over directions and each element's atoms, are 2.47 for Sr, 3.56 for Y and −2.40 for O. A line's dipole needn't follow from the mean Born charges, since their principal values run from 2.95 to 4.78 for Y. A flat surface's strongest phonon polariton, at which the permittivity is −1, lies at 528 cm⁻¹, and most of its motion is that of lines of higher frequency than the one at 247 cm⁻¹.", "The remaining notes are on the crystal's structure and ground state.", "The crystal lies 26 meV per atom above another structure of this formula, a measured one (COD 2002282) in space group Pnma."]}, "run_times": {"this_property": ["r²SCAN DFPT Γ-point phonons, permittivity and Born charges with their ground state (14 atoms, 4×4×4 k-mesh, further k-points of its own for the field's response): 29 s on 16 vCPUs (AMD EPYC)."]}}